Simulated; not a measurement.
{"formula": "PrNi2As2", "space_group": "I4/mmm", "property": "relaxed structure and formation energy", "method": {"name": "r²SCAN", "program": "our DFT code", "known_error": "On compounds of trivalent lanthanides with 4f in the core in our tests, it missed measured volumes by 1.5% and five formation enthalpies by 0.1 eV per atom on average. Its competing phases and elements may have used any of our builds. Put on one zero, their energies agreed within 0.13 meV per atom in nine of ten, but about one magnetic run in fifty ended in another state."}, "notes": ["A learned potential took the relaxation's first steps, and DFT finished it. No distortion of lower symmetry was looked for, except any that an order of spins or orbitals brings, so the crystal may be unstable against one.", "The hull is built from a list of measured and predicted phases of these elements, in the same method. Most of those were relaxed by a learned potential and then loosely by DFT, which in a few left the potential's cell as it was.", "The states at the Fermi level are averaged over about 0.1 eV.", "The formation energy is relative to double hcp Pr, ferromagnetic fcc Ni and black As (not its usual form).", "A real form can lie above another if it is made at high pressure or temperature. DFT can also misrank two forms, as r²SCAN puts rutile above anatase, and hcp Co above bcc.", "Pr is calculated as trivalent, with its 4f electrons held in the core, so their moment and levels are left out. Its PAW file is pslibrary's, regenerated with an added f projector that was set by agreement with VASP.", "Holding 4f in the core leaves false steps in formation energy from one lanthanide to the next. The energy above the hull mostly cancels these steps. A frozen 4f shell overstates the lanthanides' contraction."], "values": {"formation_energy_eV_per_atom": -0.861, "energy_above_hull_meV_per_atom": 22, "band_gap_eV": 0.0, "states_at_fermi_level_per_eV_per_atom": 0.39, "unenhanced_sommerfeld_coefficient_mJ_per_K2_per_mol_of_atoms": 0.93, "density_g_per_cm3": 8.03, "volume_Å3_per_atom": 16.87, "magnetic_order_without_4f_moments": "none", "dimensions_of_bonding": 3, "is_polar": false, "nearest_neighbours_Å": {"Ni–As": 2.35, "Pr–As": 3.2}, "neighbours": {"Pr": "8 As at 3.20 Å and 8 Ni at 3.24 Å [2 more As at 3.66 Å]", "Ni": "4 As at 2.35 Å, 4 Ni at 2.90 Å and 4 Pr at 3.24 Å [NiAs₄ tetrahedron, angles 104 to 121°]", "As": "4 Ni at 2.35 Å, 1 As at 2.71 Å and 4 Pr at 3.20 Å"}, "lowest_mixture_of_other_formulas": [{"formula": "PrNi5As3", "space_group": "Cmcm", "share_of_atoms": 0.5, "formation_energy_eV_per_atom": -0.603, "structure_is_from": "Alexandria"}, {"formula": "PrAs", "space_group": "Fm-3m", "share_of_atoms": 0.289, "formation_energy_eV_per_atom": -1.77, "structure_is_from": "the Materials Project"}, {"formula": "Ni11As8", "space_group": "P4_12_12", "share_of_atoms": 0.211, "formation_energy_eV_per_atom": -0.309, "structure_is_from": "the Materials Project"}], "energy_above_that_mixture_meV_per_atom": 17}, "structure": {"cell": {"a": 4.099, "c": 10.04}, "sites": [["Pr", "2a", 0, 0, 0], ["Ni", "4d", 0, 0.5, 0.25], ["As", "4e", 0, 0, 0.365]], "relaxed_in": "r²SCAN", "before_relaxation": {"source": "a calculated one from the Materials Project", "space_group": "I4/mmm", "cell": {"a": 4.081, "c": 9.946}, "sites": [["Pr", "2a", 0, 0, 0], ["Ni", "4d", 0, 0.5, 0.25], ["As", "4e", 0, 0, 0.3635]]}}, "notes_on_the_results": {"notes": ["Through its 8 As, Pr shares faces with 4 Pr, edges with 4 Pr and 8 Ni, and corners with 16 Ni. Through its 4 As, Ni shares edges with 4 Pr and 4 Ni, and corners with 8 Pr and 4 Ni (Ni–As–Ni 121°).", "The crystal lies 22 meV per atom above another structure of this formula, one from the Materials Project in space group P4/nmm. That structure has a formation energy of −0.883 eV per atom and 16.7 Å³ per atom, and is listed with 10 atoms in its primitive cell. On its own mesh of k-points, that structure's gap is zero in r²SCAN. The Materials Project or the COD lists a sample in that space group.", "The relaxed crystal is itself among the listed phases, one from the Materials Project, and the Materials Project or the COD lists a sample in its space group.", "No lower state came from starting with parallel spins."]}, "run_times": {"relaxation_and_ground_state": ["Our DFT code, r²SCAN single point, 5 runs (5 atoms): from 8 s (400 k-points, light settings) to 12 s (1,125 k-points) on 4 vCPUs (AMD EPYC), summing to 51 s.", "Our DFT code, r²SCAN relaxation (5 atoms, 512 k-points, 5 steps): 15 s on 4 vCPUs (AMD EPYC).", "Our DFT code, r²SCAN single point with band energies (5 atoms, 512 k-points, bands at 284 k-points): 22 s on 4 vCPUs (AMD EPYC).", "Together these used 5.9 vCPU-minutes."]}}